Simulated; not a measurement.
{"formula": "NbIr", "space_group": "P4/mmm", "property": "relaxed structure and ground state", "method": {"name": "rev-vdW-DF2", "program": "VASP 6.6.1", "in_general": "The crystal is relaxed with density functional theory in VASP, a plane-wave PAW code, using rev-vdW-DF2, a nonlocal van der Waals functional, with spin. DFT starts from a learned potential's guess (PET-MAD or PET-OMat) where that lies near the starting structure, and from the starting structure too where the guess goes far. A few collinear magnetic orders are tried wherever a moment survives, and the relaxation keeps the starting symmetry unless such an order lowers it. All this is at 0 K, for perfectly ordered crystals, without zero-point energy, spin–orbit coupling or a Hubbard U. VASP gives the energies, forces and stresses, and our own optimiser moves the atoms and the cell, with the stress corrected for the finite cutoff."}, "structure": {"cell": {"a": 2.859, "c": 3.876}, "sites": [["Nb", "1a", 0, 0, 0], ["Ir", "1d", 0.5, 0.5, 0.5]], "relaxed_in": "rev-vdW-DF2", "starting_structure": "a measured one from the Crystallography Open Database", "before_relaxation": {"space_group": "P4/mmm", "cell": {"a": 2.848, "c": 3.863}, "sites": [["Nb", "1a", 0, 0, 0], ["Ir", "1d", 0.5, 0.5, 0.5]]}}, "values": {"volume_Å3_per_atom": 15.84, "density_g_per_cm3": 14.95, "formation_energy_eV_per_atom": -0.545, "band_gap_eV": 0.0, "magnetic_order": "none"}, "measured": ["Measured at an unlisted temperature: a = 2.848 Å and c = 3.863 Å (Giessen and Grant, Acta Crystallographica, 1964; COD 2310164). The relaxed volume is 1.1% larger."], "notes_on_the_results": {"notes": ["Relaxed NbIr: space group P4/mmm, 2 atoms in the primitive cell, 15.84 Å³ per atom, 14.95 g/cm³", "Neighbours: Nb has 8 Ir at 2.80 Å and 4 Nb at 2.86 Å [cuboctahedron]. Ir has 8 Nb at 2.80 Å and 4 Ir at 2.86 Å [cuboctahedron].", "Formation energy: −0.545 eV per atom, from bcc Nb (space group Im-3m) and fcc Ir (space group Fm-3m).", "Magnetism: no moments. No lower state came from starting with parallel or opposed spins.", "Band gap (rev-vdW-DF2): none, so it is a metal. The density of states at the Fermi level, averaged over about 0.1 eV, is 0.81 per eV per atom."]}, "run_times": {"this_calculation": ["VASP, rev-vdW-DF2 single point, 9 runs (light settings): from 13 s (2 atoms, 1,200 k-points) to 89 s (4 atoms, 600 k-points, spin-polarised) on 16 vCPUs, summing to 6.1 min.", "The learned potential PET-OMat, finite-difference Hessian to precondition DFT's relaxation, 2 runs (2 atoms): 10 to 13 s each on 4 vCPUs (Intel Xeon).", "VASP, rev-vdW-DF2 relaxation, 2 runs (2 atoms): 53 s (1,372 k-points, 3 steps) and 2.3 min (3,380 k-points, 4 steps) on 16 vCPUs.", "VASP, rev-vdW-DF2 single point with band energies (2 atoms, 1,372 k-points, bands at 315 k-points): 36 s on 16 vCPUs (Intel Xeon).", "Together these used 2.7 vCPU-hours."]}}